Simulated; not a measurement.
{"formula": "Ca2NiRh3Sb4", "space_group": "P-4m2", "property": "optical response and colour of a metal", "method": {"name": "r²SCAN", "program": "dft", "known_error": "In our tests on 21 metals, its reflectance near 633 nm missed the measured one by 4 percentage points in the median, but by 19 to 28 in copper, TiN and AuAl₂, and in an earlier test by 38 in VN."}, "notes": ["The spectrum is that of independent particles, without local fields or spin–orbit coupling. The free electrons' damping isn't calculated, but taken as 0.1 eV. The transitions between bands are smeared by 0.1 eV, and their lifetimes, which would smooth peaks and dips, are left out.", "A reflectance is a flat surface's at normal incidence, and the colour is that of its mirror reflection in daylight. They and ε are means over polarisations. The film is free-standing and has that mean ε, and the sunlight is AM1.5G. The sphere is far smaller than the wavelength, and a value for a range is a mean over photon energy.", "The lowest plasmon is taken as the first energy at which ε₁ rises through zero with an ε₂ under 2, or under 5 if that zero is sharp. The strongest peak of energy loss can lie far higher. Over 8 eV ε₁ often grazes zero, so the plasmon can be many eV wide, and another zero could have counted. Its energy hasn't been tested against measurement."], "structure": {"cell": {"a": 4.507, "c": 10.388}, "sites": [["Ca", "2g", 0, 0.5, 0.2419], ["Ni", "1a", 0, 0, 0], ["Rh", "1b", 0.5, 0.5, 0], ["Rh", "2g", 0, 0.5, 0.6267], ["Sb", "1c", 0.5, 0.5, 0.5], ["Sb", "1d", 0, 0, 0.5], ["Sb", "2g", 0, 0.5, 0.8763]], "relaxed_in": "r²SCAN", "starting_structure": "a calculated one from the Alexandria database"}, "values": {"unscreened_plasma_energy_of_free_electrons_eV": 4.3, "least_unscreened_plasma_energy_over_polarisations_eV": 3.0, "polarisation_of_plasmon_and_onset": "across c", "lowest_plasmon_eV": 15.91, "interband_onset_eV": null, "reflectance_percent": {"450 nm": 36, "550 nm": 46, "633 nm": 51, "650 nm": 52}, "permittivity_at_633_nm": {"ε1": -3.5, "ε2": 9.3}, "interband_ε2": {"0.5 eV": 58, "0.75 eV": 40, "1 eV": 33, "1.25 eV": 22, "1.5 eV": 13, "2 eV": 9.1, "3 eV": 6.5, "5 eV": 8.2}, "plasmonic_quality_−ε1/ε2_at_633_nm": 0.38, "colour_CIELAB": {"L*": 73, "a*": 1, "b*": 11, "C*": 12}, "sunlight_absorbed_by_an_opaque_piece_percent": 42, "daylight_through_a_10_nm_film_percent": 45, "width_of_hyperbolic_range_eV": 0.0, "absorption_of_a_small_sphere_in_water_um2_per_um3": {"400 to 700 nm": 28, "700 to 1350 nm": 7.3}, "mean_interband_ε2_from_800_to_2500_nm": 32}, "ground_state": {"method": "r²SCAN", "program": "dft", "energy_above_hull_meV_per_atom": 62, "magnetic_order": "none"}, "notes_on_the_results": {"notes": ["The free electrons' plasma energy is 4.30 eV (4.8 across c and 3.0 along c). The plasmon is given for light polarised across c, where the crystal conducts best. That polarisation's ε₁ first rises through zero at 2.46 eV, but with an ε₂ of 7.7 that is too damped to count as a plasmon. The lowest zero that is sharp, or has little loss, is the plasmon at 15.91 eV.", "Up to 8 eV, the mean ε₂ of the transitions between bands has a local peak of 8.9 at 5.5 eV. For light polarised across c, the ε₂ of the transitions between bands is already over 1 at 0.3 eV, the lowest energy that is looked at, so no onset is given. A clear window, in which it stays under 1 just above the plasmon, is looked for only where the plasmon lies under 5 eV.", "At 633 nm, by axis, ε is −2.0 + 9.3i across c and −6.6 + 9.4i along c. Depending on the polarisation, it reflects 46% across c and 60% along c, a contrast of 14 points.", "The absorption of a small sphere of it in water has no strong, clear peak between 0.5 and 5 eV. The sphere's plasmon needs ε₁ near −3.5 and a small ε₂.", "From 5.64 eV to 6.94 eV, ε₁ is negative for one polarisation and positive for another, and that is the widest of several such stretches. But to count as hyperbolic it has to be larger in size than ε₂ in both, and no such range is 0.05 eV wide. Within that stretch it comes nearest at 6.40 eV, where ε is −1.1 + 6.9i across c and 1.8 + 5.7i along c."]}, "run_times": {"this_property": ["r²SCAN single point with independent-particle optics (10 atoms, 294 k-points, 147-point k-mesh for the optics, 169 bands, k·p interpolation between the k-points): 2.3 min on 4 vCPUs (AMD EPYC)."]}}